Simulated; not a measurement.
{"formula": "V6CrRu", "space_group": "Pm-3", "property": "orbital make-up of the electronic states", "method": {"name": "r²SCAN, with Löwdin's projections of the states", "program": "our DFT code", "known_error": "In our tests on 61 crystals, our DFT code and VASP agreed within 0.05 eV on a centre and 1 point on a share nine times in ten, but another choice of orbitals often changes a share by 10 to 60% of itself, and typically moves a centre by 0.1 eV, or by 0.3 for an early metal's d and 0.7 for a metal's p."}, "notes": ["Our DFT code projects the states on free atoms' orbitals, made orthogonal by Löwdin's method, and our own script averages over energy, so counts and shares are approximate.", "A shell's centre is the mean energy of the middle 80% of its filled states, over all its element's atoms, and its marks are the means around their 10% and 90% points. Its count includes its share of the bonds, so a formally empty shell has one too.", "Energies are from the Fermi level, and states are counted down to −12 eV, or −17 for V 3d and Cr 3d. A shell may have gaps between its marks, so its centre is a mean and needn't be a level. Weight in a distant band can pull a mark far out, and the centre too.", "Densities of states are of both spins, and are converged to about 5%, except beside narrow peaks and in dips. Those at the Fermi level are averaged over about 0.1 eV, so beside a steep edge they take in its tail.", "The rest of the states lies in shells that aren't named, such as most elements' outer s, or in no orbital, as between the atoms. Most metals' empty p shells aren't projected on, so their neighbours' counts and shares take in part of that weight.", "The remaining notes are on the crystal's structure and ground state.", "r²SCAN puts the magnetic metals Cr, Fe and Co too low in energy beside many of their compounds, so one that has been made can seem unstable, most of all where that element is among its competing phases.", "r²SCAN can give a metal moments that are too large, or that the real one lacks, and can choose the wrong order."], "caution": "The crystal's structure or ground state is in some doubt; see the notes after the results.", "values": {"filled_shells": {"V 3d": {"electrons_per_atom": 3.9, "centre_eV": -1.6, "lower_mark_eV": -3.6, "upper_mark_eV": -0.4}, "Cr 3d": {"electrons_per_atom": 5.1, "centre_eV": -1.77, "lower_mark_eV": -3.3, "upper_mark_eV": -0.4}, "Ru 4d": {"electrons_per_atom": 7.3, "centre_eV": -2.98, "lower_mark_eV": -4.0, "upper_mark_eV": -1.2}}, "states_at_the_fermi_level_per_eV_per_atom": 0.85, "mean_states_per_eV_per_atom_in_ranges_from_the_fermi_level": {"−1.5 to 0 eV": 1.53, "−0.3 to 0 eV": 1.05, "0 to 0.3 eV": 0.93, "0 to 1.5 eV": 0.96}, "shares_at_the_fermi_level_percent": {"V 3d": 71, "Cr 3d": 13, "Ru 4d": 4, "the rest": 12}, "states_at_the_fermi_level_per_eV_per_atom_of_its_element": {"V 3d": 0.81, "Cr 3d": 0.86, "Ru 4d": 0.3}}, "structure": {"cell": {"a": 4.731}, "sites": [["V", "6f", 0.2487, 0, 0.5], ["Cr", "1a", 0, 0, 0], ["Ru", "1b", 0.5, 0.5, 0.5]], "relaxed_in": "r²SCAN", "starting_structure": "a calculated one from the Alexandria database"}, "ground_state": {"method": "r²SCAN", "program": "our DFT code", "energy_above_hull_meV_per_atom": 80, "magnetic_order": "antiferromagnetic"}, "notes_on_the_results": {"notes": ["Within 1.5 eV of the Fermi level the density of states, per eV and atom and averaged over about 0.1 eV, is highest (2.12) at −1.25 eV. It stays above half of that from −1.73 to −0.18 eV, which reaches beyond those 1.5 eV. Within 1.5 eV of the Fermi level it is lowest (0.54) at +0.60 eV.", "The remaining notes are on the crystal's structure and ground state.", "In its magnetic order, a distortion strains the crystal by up to 0.2%, which is averaged out in the structure that is given."]}, "run_times": {"this_property": ["Our DFT code, r²SCAN single point with density of states (16 atoms, 256 k-points, 1,372-point k-mesh for the density of states, spin-polarised): 56 s on 16 vCPUs (AMD EPYC)."]}}